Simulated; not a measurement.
{"formula": "Cs2RbBiF6", "space_group": "Fm-3m", "property": "Seebeck coefficient against doping and temperature", "of": {"carriers": "holes"}, "method": {"name": "Boltzmann equation at a constant relaxation time, on r²SCAN's bands with spin–orbit coupling", "program": "The DFT code and BoltzTraP2 26.3.1", "known_error": "In our only tests with gaps over 1 eV in r²SCAN, on three oxides and TiCoSb, whose gaps reach 2.2 eV, it fell short of all 14 measured coefficients, typically by a third."}, "notes": ["BoltzTraP2 interpolated the bands from 19 k-points that symmetry leaves distinct, and misses further points near the edges by about 1 meV.", "Each mass is that of one parabolic band with as many holes and the same conductivity or Seebeck coefficient.", "While one sign of carrier conducts, the coefficient depends on how the relaxation time changes with energy, and not on its length. The second set of values has scattering in proportion to the density of states, which in doped crystals missed measurements by more, nearly always falling short, and sometimes had the wrong sign.", "The highest power factor is sought among the dopings of 10¹⁷ to 10²¹ per cm³ that give the coefficient the carriers' own sign, and leave the Fermi level within 0.5 eV of the gap.", "Doping only moves the Fermi level in the static crystal's bands, which is crude at 10²¹ per cm³. Phonon drag and polarons are left out, and whether the crystal can be so doped or so heated isn't calculated.", "The remaining notes are on the crystal's structure and ground state.", "A real form can lie above another if it is made at high pressure or temperature. DFT can also misrank two forms, as r²SCAN puts rutile above anatase, and hcp Co above bcc.", "Without spin–orbit coupling, the gap in r²SCAN of a compound of Pb, Bi or Po can be far wider than the real one, as it is in PbTe and Bi₂Te₃.", "With spin–orbit coupling a gap in r²SCAN is usually too narrow, so it needn't be nearer the real one than the gap without."], "structure": {"cell": {"a": 9.813}, "sites": [["Cs", "8c", 0.25, 0.25, 0.25], ["Rb", "4a", 0, 0, 0], ["Bi", "4b", 0.5, 0.5, 0.5], ["F", "24e", 0.2703, 0, 0]], "relaxed_in": "r²SCAN", "starting_structure": "a measured one from the Crystallography Open Database"}, "values": {"net_doping_per_cm3": [1e+18, 1e+19, 1e+20, 1e+21], "seebeck_coefficient_microvolt_per_K": {"300 K": [687, 489, 294, 117], "600 K": [750, 552, 353, 155], "900 K": [768, 569, 370, 167]}, "seebeck_coefficient_with_scattering_by_density_of_states_microvolt_per_K": {"300 K": [619, 421, 228, 64], "600 K": [714, 515, 318, 133], "900 K": [758, 559, 361, 168]}, "conductivity_over_relaxation_time_1e18_per_ohm_m_s": {"300 K": [0.012, 0.12, 1.2, 9.5], "600 K": [0.0078, 0.078, 0.77, 6.7], "900 K": [0.0057, 0.057, 0.56, 5.0]}, "fermi_level_below_the_valence_band_top_eV": {"300 K": [-0.15, -0.09, -0.02, 0.06], "600 K": [-0.35, -0.23, -0.11, 0.02], "900 K": [-0.58, -0.4, -0.22, -0.02]}, "conductivity_mass_in_electron_masses": {"300 K": [2.3, 2.3, 2.4, 3.0], "600 K": [3.6, 3.6, 3.7, 4.2], "900 K": [4.9, 5.0, 5.0, 5.7]}, "seebeck_mass_in_electron_masses": {"300 K": [4.5, 4.5, 4.5, 4.4], "600 K": [3.7, 3.6, 3.6, 3.2], "900 K": [2.8, 2.8, 2.8, 2.4]}, "highest_power_factor_over_relaxation_time_1e10_W_per_m_K2_s": {"300 K": 15, "600 K": 17, "900 K": 14}, "doping_at_that_power_factor_per_cm3": {"300 K": 5e+20, "600 K": 6e+20, "900 K": 7e+20}, "seebeck_coefficient_at_that_power_factor_microvolt_per_K": {"300 K": 166, "600 K": 195, "900 K": 202}, "gap_of_these_bands_eV": 4.47}, "ground_state": {"method": "r²SCAN", "program": "dft", "energy_above_hull_meV_per_atom": 19, "magnetic_order": "none"}, "notes_on_the_results": {"notes": ["The bands have a gap of 4.47 eV, against a gap of 5.25 eV without spin–orbit coupling.", "Within 0.3 eV of their top, the valence bands have maxima at L (4 valleys). Valleys with a barrier of under 15 meV between them count as one.", "The remaining notes are on the crystal's structure and ground state.", "The crystal lies 19 meV per atom above another structure of this formula, one from Alexandria in space group P2_1/c."]}, "run_times": {"this_property": ["r²SCAN+SOC single point with band energies, 2 runs (10 atoms, 4×4×4 k-mesh): 7 s (bands at 16 k-points) and 12 s (bands at 39 k-points) on 16 vCPUs (AMD EPYC).", "BoltzTraP2, band interpolation and Boltzmann transport (10 atoms, 3 bands, 19 irreducible k-points): 3 s on 4 vCPUs (Intel Xeon).", "BoltzTraP2, band interpolation and search for valleys (10 atoms, 3 bands, 19 irreducible k-points): 2 s on 4 vCPUs (Intel Xeon).", "Together these used 5.4 vCPU-minutes."]}}